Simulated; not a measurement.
{"material": "YPt2Si", "space_group": "Pnma (62)", "method": "Plane-wave PAW DFT in our DFT code, on a perfect, fully ordered crystal, which may really be disordered, or stable only at another pressure or temperature. The main method, r²SCAN, relaxed it at 0 K within its space group, and searched its primitive cell for a lower electronic or magnetic state. Its Fermi surface is in r²SCAN, PBEsol, LAK (the meta-GGA of Lebeda, Aschebrock and Kümmel), HSE06 and r²SCAN with spin–orbit coupling, all from that structure and any moments, with no further search. Spin–orbit coupling is left out unless it's named. The interpolated bands were cut into sheets at a row of energies, for a thermal mean at 295 K, and Chambers's formula was summed over the electrons' semiclassical orbits on them, without magnetic breakdown. Except in any section on phonons, the scattering isn't calculated. Every state is assumed to have either the same mean free path λ or the same relaxation time, whose size then cancels from the weak-field Hall coefficient.", "definitions": "The Hall tensor R is that of E = (R B) × J, and is negative for electrons. Its mean is a third of its trace. The Hall density is 1/|eR|, from that mean, and counts the carriers only for a single round pocket. ρλ is the resistivity times an equal path, and its mean is that of the mean conductivity. The Hall mobility is the size of the mean R over the mean resistivity, so in an anisotropic metal it mixes directions. It's left out where the anisotropy is extreme, or puts it above the mobility for every choice of axes. The ballistic conductance is per area of the named plane. x lies along a, y in the plane of a and b, and z at right angles to both.", "tests": "Our tests, as shares of a Hall tensor's largest component (or of 0.5e-10 m³/C, if that is more), for assumed scattering: in the main method, finer meshes and sheets moved about 4,000 metals' tensors at 0 K by a median 0.3%, about one in 100 by over 10%, and the worst by 56%. Our own sum over the triangles stands in for the orbits where the usual sheets failed, where ρλ differs over tenfold between directions, or where the tensors at 0 and 295 K lie very far apart. In PBEsol, VASP with BoltzTraP2 repeated 131 cells of up to 8 atoms within a median 2.5% for equal paths and 5% for equal times, though a tenth were over about 20% off, and the worst 73%. The finer settings moved the mean transverse magnetoresistance at 100 T nm by a median 0.3% of itself and up to 20%, where it's over 0.001%. HSE06's k-mesh is twice as coarse as the others', and neither it nor the phonons' meshes were tested.", "lab_check": "Our Hall coefficients missed their lab check, which was fixed beforehand for equal paths. In 15 nonmagnetic compounds at room temperature, two of them silicides and none an aluminide, the main method's differed from the measured ones by a median 59%, with one sign wrong, and 5 of 14 elements' signs were wrong too. For equal times the compounds' differed by 57%, with no sign wrong. With the phonons' own scattering they differed by 39%, with no sign wrong, in the 14 that gave a value. Most of the measurements are of films or were read off figures, and three doubtful ones were left out. Other studies of three of our worst misses, which we looked for only afterwards, differ from those used by up to tenfold and lie nearer to ours, so these figures may overstate our errors up to twofold.", "with_the_phonons'_scattering": "Its phonons weren't calculated, so its stability is unchecked too.", "Hall_coefficient_at_295_K_for_assumed_scattering_1e-10_m3_C": {"r²SCAN": {"equal_mean_free_paths": {"field along a": -3.67, "field along b": -6.45, "field along c": -4.9, "mean": -5.01}, "equal_relaxation_times": {"field along a": -5.59, "field along b": -4.21, "field along c": -5.14, "mean": -4.98}}, "PBEsol": {"equal_mean_free_paths": {"field along a": -3.57, "field along b": -6.45, "field along c": -4.91, "mean": -4.97}, "equal_relaxation_times": {"field along a": -5.67, "field along b": -4.11, "field along c": -5.05, "mean": -4.94}}, "LAK": {"equal_mean_free_paths": {"field along a": -3.49, "field along b": -6.47, "field along c": -4.02, "mean": -4.66}, "equal_relaxation_times": {"field along a": -5.75, "field along b": -4.52, "field along c": -4.74, "mean": -5.0}}, "HSE06": {"equal_mean_free_paths": {"field along a": -4.73, "field along b": -8.8, "field along c": -6.32, "mean": -6.62}, "equal_relaxation_times": {"field along a": -6.38, "field along b": -4.38, "field along c": -5.33, "mean": -5.37}}, "r²SCAN with spin–orbit coupling": {"equal_mean_free_paths": {"field along a": -2.17, "field along b": -8.48, "field along c": -5.1, "mean": -5.25}, "equal_relaxation_times": {"field along a": -3.45, "field along b": -6.12, "field along c": -4.4, "mean": -4.66}}}, "its_mean_for_equal_paths": {"sign": "All 5 methods with a value have it negative, though they share that assumption.", "range_across_methods_1e-10_m3_C": 1.96, "as_percent_of_their_mean_size": 37.0}, "from_that_mean": {"r²SCAN": {"sign": "as of electrons", "Hall_density_1e22_per_cm3": 1.25, "Hall_density_per_atom": 0.217, "Hall_mobility_for_each_nm_of_path_cm2_V_s": 2.08}, "PBEsol": {"sign": "as of electrons", "Hall_density_1e22_per_cm3": 1.25, "Hall_density_per_atom": 0.219, "Hall_mobility_for_each_nm_of_path_cm2_V_s": 2.09}, "LAK": {"sign": "as of electrons", "Hall_density_1e22_per_cm3": 1.34, "Hall_density_per_atom": 0.234, "Hall_mobility_for_each_nm_of_path_cm2_V_s": 1.96}, "HSE06": {"sign": "as of electrons", "Hall_density_1e22_per_cm3": 0.943, "Hall_density_per_atom": 0.164, "Hall_mobility_for_each_nm_of_path_cm2_V_s": 2.57}, "r²SCAN with spin–orbit coupling": {"sign": "as of electrons", "Hall_density_1e22_per_cm3": 1.19, "Hall_density_per_atom": 0.207, "Hall_mobility_for_each_nm_of_path_cm2_V_s": 1.96}}, "by_band_in_r²SCAN_for_equal_paths": {"about": "The bands near the Fermi level, upwards in energy, but for those with next to no part. Two that a screw axis sticks together on a face of the zone count as one.", "bands": [{"percent_of_the_conductivity": 43.1, "part_of_the_mean_Hall_coefficient_1e-10_m3_C": 4.12}, {"percent_of_the_conductivity": 56.9, "part_of_the_mean_Hall_coefficient_1e-10_m3_C": -9.13}]}, "magnetoresistance": {"about": "The rise of the resistivity in a field, in % and to no finer than 0.001, for equal paths. It depends only on the field times the path. A mean is over fields and currents along x, y and z. These values have no lab check.", "transverse_mean": {"r²SCAN": {"100 T nm": 1.5, "1000 T nm": 48.0}, "PBEsol": {"100 T nm": 1.6, "1000 T nm": 49.0}, "LAK": {"100 T nm": 1.5, "1000 T nm": 47.0}, "HSE06": {"100 T nm": 1.7, "1000 T nm": 51.0}, "r²SCAN with spin–orbit coupling": {"100 T nm": 1.9, "1000 T nm": 60.0}}, "longitudinal_mean": {"r²SCAN": {"100 T nm": 0.98, "1000 T nm": 26.0}, "PBEsol": {"100 T nm": 0.98, "1000 T nm": 26.0}, "LAK": {"100 T nm": 1.0, "1000 T nm": 27.0}, "HSE06": {"100 T nm": 1.1, "1000 T nm": 25.0}, "r²SCAN with spin–orbit coupling": {"100 T nm": 0.71, "1000 T nm": 18.0}}, "in_r²SCAN_at_100_T_nm": {"field along x": {"current along x": 1.6, "current along y": 1.9, "current along z": 2.0}, "field along y": {"current along x": 2.1, "current along y": 0.93, "current along z": 1.1}, "field along z": {"current along x": 1.3, "current along y": 0.85, "current along z": 0.44}}}, "Fermi_surface": {"r²SCAN": {"rho_lambda_1e-16_ohm_m2": {"along a": 35.1, "along b": 20.3, "along c": 21.2, "mean": 24.0}, "mean_speed_1e5_m_s": 4.01, "ballistic_conductance_1e15_S_m2": {"(001)": 0.346, "(100)": 0.247, "(010)": 0.361, "(110)": 0.299, "(101)": 0.31, "(011)": 0.331, "(111)": 0.314}}, "PBEsol": {"rho_lambda_1e-16_ohm_m2": {"along a": 34.3, "along b": 20.1, "along c": 21.3, "mean": 23.9}, "mean_speed_1e5_m_s": 3.79, "ballistic_conductance_1e15_S_m2": {"(001)": 0.344, "(100)": 0.25, "(010)": 0.362, "(110)": 0.303, "(101)": 0.311, "(011)": 0.333, "(111)": 0.316}}, "LAK": {"rho_lambda_1e-16_ohm_m2": {"along a": 35.5, "along b": 19.8, "along c": 20.9, "mean": 23.7}, "mean_speed_1e5_m_s": 4.07, "ballistic_conductance_1e15_S_m2": {"(001)": 0.351, "(100)": 0.247, "(010)": 0.368, "(110)": 0.303, "(101)": 0.312, "(011)": 0.335, "(111)": 0.317}}, "HSE06": {"rho_lambda_1e-16_ohm_m2": {"along a": 38.0, "along b": 19.6, "along c": 25.4, "mean": 25.7}, "mean_speed_1e5_m_s": 4.59, "ballistic_conductance_1e15_S_m2": {"(001)": 0.304, "(100)": 0.229, "(010)": 0.36, "(110)": 0.292, "(101)": 0.274, "(011)": 0.301, "(111)": 0.289}}, "r²SCAN with spin–orbit coupling": {"rho_lambda_1e-16_ohm_m2": {"along a": 41.9, "along b": 22.3, "along c": 23.1, "mean": 26.7}, "mean_speed_1e5_m_s": 3.65, "ballistic_conductance_1e15_S_m2": {"(001)": 0.308, "(100)": 0.211, "(010)": 0.325, "(110)": 0.266, "(101)": 0.281, "(011)": 0.305, "(111)": 0.285}}}, "at_0_K": {"Hall_coefficient_1e-10_m3_C": {"r²SCAN": {"equal_mean_free_paths": {"field along a": -5.73, "field along b": -7.11, "field along c": -4.74, "mean": -5.86}, "equal_relaxation_times": {"field along a": -6.32, "field along b": -4.39, "field along c": -5.54, "mean": -5.42}}}, "largest_change_of_a_component_with_finer_meshes_and_sheets_in_r²SCAN": {"equal_mean_free_paths": {"1e-10_m3_C": 0.016, "percent_of_the_largest_component": 0.2}, "equal_relaxation_times": {"1e-10_m3_C": 0.027, "percent_of_the_largest_component": 0.4}}}, "copper_calculated_likewise": {"Hall_coefficient_at_295_K_1e-10_m3_C": {"with_the_phonons'_scattering": {"r²SCAN": -0.399, "PBEsol": -0.389, "RPBE": -0.477}, "equal_mean_free_paths": {"r²SCAN": -0.357, "PBEsol": -0.358, "LAK": -0.35, "HSE06": -0.375}, "equal_relaxation_times": {"r²SCAN": -0.452, "PBEsol": -0.453, "LAK": -0.444, "HSE06": -0.472}}, "transverse_magnetoresistance_at_100_T_nm_percent": {"r²SCAN": 0.027, "PBEsol": 0.027, "LAK": 0.027, "HSE06": 0.028}}, "structure_in_r²SCAN": {"conventional_cell": {"lengths_A": [7.3171, 6.9237, 5.5087], "angles_deg": [90.0, 90.0, 90.0]}, "primitive_vectors_A": [[7.3171, 0.0, 0.0], [0.0, 6.9237, 0.0], [0.0, 0.0, 5.5087]], "fractional_sites": [["Y", 0.0267, 0.25, 0.1366], ["Y", 0.4733, 0.75, 0.6366], ["Y", 0.9733, 0.75, 0.8634], ["Y", 0.5267, 0.25, 0.3634], ["Pt", 0.18, 0.0511, 0.5916], ["Pt", 0.32, 0.9489, 0.0916], ["Pt", 0.82, 0.5511, 0.4084], ["Pt", 0.68, 0.4489, 0.9084], ["Pt", 0.82, 0.9489, 0.4084], ["Pt", 0.68, 0.0511, 0.9084], ["Pt", 0.18, 0.4489, 0.5916], ["Pt", 0.32, 0.5511, 0.0916], ["Si", 0.3782, 0.25, 0.8635], ["Si", 0.1218, 0.75, 0.3635], ["Si", 0.6218, 0.75, 0.1365], ["Si", 0.8782, 0.25, 0.6365]]}, "run_times": ["r²SCAN relaxation of the crystal, with a search for lower electronic states, in our DFT code (16 atoms): 650 s on 32 vCPUs (Intel Xeon).", "r²SCAN Fermi sheets at 295 K, with their orbits in a magnetic field, in our DFT code (16 atoms): 220 s on 16 vCPUs (AMD EPYC).", "r²SCAN Fermi sheets at 0 K, with their orbits in a magnetic field, in our DFT code, 2 runs (16 atoms): 85 to 163 s each on 16 vCPUs (Intel Xeon).", "PBEsol Fermi sheets at 295 K, with their orbits in a magnetic field, in our DFT code (16 atoms): 352 s on 16 vCPUs (Intel Xeon).", "LAK Fermi sheets at 295 K, with their orbits in a magnetic field, in our DFT code (16 atoms): 366 s on 16 vCPUs (Intel Xeon).", "HSE06 Fermi sheets at 295 K, with their orbits in a magnetic field, in our DFT code (16 atoms): 780 s on 16 vCPUs (Intel Xeon).", "r²SCAN with spin–orbit coupling Fermi sheets at 295 K, with their orbits in a magnetic field, in our DFT code (16 atoms): 490 s on 16 vCPUs (AMD EPYC)."]}